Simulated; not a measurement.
{"formula": "WMoTe2Se2", "space_group": "P-6m2", "property": "point defect", "of": {"defect": "Se on Te's site"}, "method": {"name": "HSE06 supercell at one k-point, with the atoms held where r²SCAN+rVV10 left them after a search in PBEsol, and corrected for its size", "program": "VASP 6.6.1, with our DFT code for the band gap and the permittivities, and pydefect 0.10.1 for the correction"}, "notes": ["Charges from +2 to −2 were calculated, in a supercell of 54 atoms whose images lie 10.2 Å apart. There, at one mean-value k-point, away from Γ, VASP relaxed 15 defect structures with PBEsol, and then, with r²SCAN+rVV10, the best at each charge that the defect held. A relaxation stops, often at its first step in the second functional, once it is predicted to gain under 4 meV more in the first or 8 meV in the second, and that gain is counted. One that runs out of steps may have up to 50 meV left. The size correction (after Kumagai and Oba) uses a static permittivity of 7.5 to 18.2 by axis.", "An electron that might trap itself beside it wasn't sought. Only the nearest neighbours are listed, so longer bonds may be left out.", "The remaining notes are on the crystal's structure and ground state.", "Without spin–orbit coupling, a narrow gap in r²SCAN+rVV10 of a compound of Sb, Te, Hg or Tl can be too wide as well as too narrow.", "With spin–orbit coupling a gap in r²SCAN+rVV10 is usually too narrow, so it needn't be nearer the real one than the gap without."], "structure": {"cell": {"a": 3.412, "c": 13.708}, "sites": [["W", "1a", 0, 0, 0], ["Mo", "1d", "1/3", "2/3", 0.5], ["Te", "2g", 0, 0, 0.3655], ["Se", "2h", "1/3", "2/3", 0.1187]], "relaxed_in": "r²SCAN+rVV10", "starting_structure": "a calculated one from the Alexandria database"}, "values": {"host_band_gap_eV": 1.06, "stable_charges": [0], "transition_levels": []}, "ground_state": {"method": "r²SCAN+rVV10", "program": "our DFT code", "energy_above_hull_meV_per_atom": 35, "magnetic_order": "none"}, "notes_on_the_results": {"notes": ["VASP then ran HSE06 on one of the defect's structures and on the perfect cell, with the atoms held. Those are the states that were stable in r²SCAN or might become so, and the hybrid hasn't tested any other charge. The valence-band top is the perfect cell's highest level, moved by r²SCAN's step from its k-point to the true top, and the gap of 1.1 eV is HSE06's by our DFT code. These values leave out spin–orbit coupling, which narrows the ground state's gap by 0.13 eV.", "The defect is neutral at every Fermi level, with no level found in the gap. No positive state was found to be stable in the gap. No negative state was found to be stable in the gap.", "Counting from the valence-band top, the study from r²SCAN+rVV10's energies, in the same gap, has no level in the gap.", "At a charge of 0, it has 3 Mo at 2.52 Å, where Te had 3 Mo at 2.70 Å."], "on_the_method": {"known_error": "This sort of defect wasn't checked systematically, but donors' levels deeper than 0.1 eV were 0.3 eV from measured ones on average, and anion vacancies' 0.5 eV."}}, "run_times": {"this_property": ["Our DFT code, r²SCAN single point, 2 runs (6 atoms): 8 s (98 k-points) and 11 s (363 k-points) on 4 vCPUs (AMD EPYC).", "Our DFT code, r²SCAN single point with band energies, 2 runs (6 atoms, 243 k-points): 10 s (bands at 18 k-points) and 21 s (bands at 98 k-points) on 4 vCPUs (AMD EPYC).", "Our DFT code, HSE06 single point with band energies (6 atoms, 128 k-points, bands at 3 k-points): 1.7 min on 16 vCPUs (Intel Xeon).", "Our DFT code, HSE06 single point (6 atoms, 128 k-points): 29 s on 16 vCPUs (AMD EPYC).", "Our DFT code, r²SCAN single point with band energies (6 atoms, 243 k-points, bands at 4 k-points): 10 s on 4 vCPUs (Intel Xeon).", "Our DFT code, r²SCAN DFPT Γ-point phonons, permittivity and Born charges with their ground state (6 atoms, 363 k-points, further k-points of its own for the field's response): 38 s on 16 vCPUs (AMD EPYC).", "pydefect, finite-size charge corrections, 12 runs: 2 to 4 s each on 4 vCPUs (AMD EPYC), summing to 33 s.", "Its runs, timed or not, include those on the perfect crystal, and the semilocal search for the defect's structures."]}}